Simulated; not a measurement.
{"formula": "Sr8AsP3I4", "space_group": "R-3m", "property": "relaxed structure and formation energy", "method": {"name": "r²SCAN+rVV10", "program": "dft"}, "notes": ["A learned potential took the relaxation's first steps, and DFT finished it. No distortion of lower symmetry was looked for, except any that an order of spins or orbitals brings, so the crystal may be unstable against one.", "The values with spin–orbit coupling rest on a further run, with no atom moved. All the others leave it out.", "The hull is built from a list of measured and predicted phases of these elements, in the same method. Most of those were relaxed by a learned potential and then loosely by DFT, which in a few left the potential's cell as it was.", "A label such as Sr1 counts that element's sites, in the structure's order.", "Our list of phases has no other structure of this formula, so none was compared.", "The gap in r²SCAN+rVV10 is typically 20 to 30% too narrow, by our tests."], "caution": "Some of these results are doubtful; see the notes after them.", "structure": {"cell": {"a": 9.054, "c": 23.289}, "sites": [["Sr", "6c", 0, 0, 0.268], ["Sr", "18h", 0.165, 0.835, 0.601], ["As", "3a", 0, 0, 0], ["P", "9e", 0.5, 0, 0], ["I", "3b", 0, 0, 0.5], ["I", "9d", 0.5, 0, 0.5]], "relaxed_in": "r²SCAN+rVV10", "before_relaxation": {"source": "a calculated one from the Alexandria database", "space_group": "R-3m", "cell": {"a": 9.114, "c": 23.744}, "sites": [["Sr", "6c", 0, 0, 0.2689], ["Sr", "18h", 0.1643, 0.8357, 0.6016], ["As", "3a", 0, 0, 0], ["P", "9e", 0.5, 0, 0], ["I", "3b", 0, 0, 0.5], ["I", "9d", 0.5, 0, 0.5]]}}, "values": {"formation_energy_eV_per_atom": -1.687, "energy_above_hull_meV_per_atom": 1, "cohesive_energy_eV_per_atom": 3.88, "band_gap_eV": 1.77, "density_g_per_cm3": 4.15, "volume_Å3_per_atom": 34.45, "magnetic_order": "none", "formation_energy_with_spin_orbit_eV_per_atom": -1.68, "band_gap_with_spin_orbit_eV": 1.71, "dimensions_of_bonding": 3, "is_polar": false, "nearest_neighbours_Å": {"Sr–P": 3.02, "Sr–As": 3.05, "Sr–I": 3.5}, "neighbours": {"Sr1": "3 P at 3.02 Å and 3 I at 3.52 Å [SrP₃I₃ octahedron, angles 80 to 97°]", "Sr2": "2 P at 3.02 Å, 1 As at 3.05 Å and 3 I (1 at 3.50 and 2 at 3.53 Å) [SrP₂AsI₃ octahedron, angles 80 to 97°]", "As": "6 Sr at 3.05 Å", "P": "6 Sr at 3.02 Å", "I1": "6 Sr at 3.50 Å", "I2": "6 Sr (2 at 3.52 and 4 at 3.53 Å)"}, "lowest_mixture_of_other_formulas": [{"formula": "Sr2PI", "space_group": "R-3m", "share_of_atoms": 0.75, "formation_energy_eV_per_atom": -1.682, "structure_is_by_analogy": true}, {"formula": "Sr2AsI", "space_group": "R-3m", "share_of_atoms": 0.25, "formation_energy_eV_per_atom": -1.707, "structure_is_by_analogy": true}], "energy_above_that_mixture_meV_per_atom": 1}, "notes_on_the_results": {"notes": ["Through its 3 P and 3 I, Sr1 shares edges with 12 Sr, and corners with 6 Sr (Sr–P/I–Sr 180°). Through its 1 As, 2 P and 3 I, Sr2 shares edges with 12 Sr, and corners with 6 Sr (Sr–P/As/I–Sr 180°).", "The formation energy is relative to fcc Sr (ferromagnetic in r²SCAN+rVV10, unlike the real metal; the moments lower that metal by about 8 meV per Sr atom), grey As, black P (measured enthalpies usually start from red P or else from white P, which lies higher) and solid I₂.", "No moments survive from a start with parallel spins.", "Whether the band gap is direct is left open, since the calculated cell is nearly 4 copies of a smaller one, whose bands it folds together."], "on_the_method": {"known_error": "On compounds with a large volume per atom in our tests, it missed measured formation enthalpies by 0.06 eV per atom and volumes by 1.7% on average. Its competing phases and elements may have used any of our builds. Put on one zero, their energies agreed within 0.13 meV per atom in nine of ten, but about one magnetic run in fifty ended in another state."}}, "run_times": {"relaxation_and_ground_state": ["The learned potential PET-MAD, first guess at the structure, which DFT may not use (16 atoms): 14 s on 4 vCPUs (Intel Xeon).", "r²SCAN+rVV10 single point, 3 runs (16 atoms): from 7 s (16 k-points) to 14 s (4×4×4 k-mesh) on 4 vCPUs (AMD EPYC), summing to 33 s.", "r²SCAN+rVV10 relaxation (16 atoms, 16 k-points, 5 steps): 23 s on 4 vCPUs (AMD EPYC).", "r²SCAN+rVV10 single point with band energies (16 atoms, 16 k-points, bands at 28 k-points): 10 s on 16 vCPUs (Intel Xeon).", "r²SCAN+rVV10 single point with band energies (16 atoms, 16 k-points, bands at 3 k-points): 13 s on 4 vCPUs (AMD EPYC).", "r²SCAN+rVV10+SOC single point with band energies (16 atoms, 16 k-points, bands at 7 k-points): 17 s on 16 vCPUs (Intel Xeon).", "Together these used 13 vCPU-minutes."]}}